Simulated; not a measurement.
{"formula": "Pd4AgAu4", "space_group": "I4/mmm", "property": "optical response and colour of a metal", "method": {"name": "r²SCAN", "program": "dft", "known_error": "In our tests on 21 metals, its reflectance near 633 nm missed the measured one by 4 percentage points in the median, but by 19 to 28 in copper, TiN and AuAl₂, and in an earlier test by 38 in VN."}, "notes": ["The spectrum is that of independent particles, without local fields or spin–orbit coupling. The free electrons' damping isn't calculated, but taken as 0.1 eV. The transitions between bands are smeared by 0.1 eV, and their lifetimes, which would smooth peaks and dips, are left out.", "A reflectance is a flat surface's at normal incidence, and the colour is that of its mirror reflection in daylight. They and ε are means over polarisations. The film is free-standing and has that mean ε, and the sunlight is AM1.5G. The sphere is far smaller than the wavelength, and a value for a range is a mean over photon energy.", "r²SCAN puts the filled d bands of Au too high, so any transitions from them begin too low, in a true metal by some tenths of an eV.", "The lowest plasmon is taken as the first energy at which ε₁ rises through zero with an ε₂ under 2, or under 5 if that zero is sharp. The strongest peak of energy loss can lie far higher. Over 8 eV ε₁ often grazes zero, so the plasmon can be many eV wide, and another zero could have counted. Its energy hasn't been tested against measurement."], "structure": {"cell": {"a": 8.507, "c": 4.045}, "sites": [["Pd", "8i", 0.337, 0, 0], ["Ag", "2a", 0, 0, 0], ["Au", "8h", 0.3318, 0.3318, 0]], "relaxed_in": "r²SCAN", "starting_structure": "a calculated one from the Alexandria database"}, "values": {"unscreened_plasma_energy_of_free_electrons_eV": 5.93, "least_unscreened_plasma_energy_over_polarisations_eV": 5.86, "polarisation_of_plasmon_and_onset": "none, as they are those of the mean ε", "lowest_plasmon_eV": 23.08, "interband_onset_eV": null, "reflectance_percent": {"450 nm": 52, "550 nm": 58, "633 nm": 62, "650 nm": 62}, "permittivity_at_633_nm": {"ε1": -7.9, "ε2": 17}, "interband_ε2": {"0.5 eV": 33, "0.75 eV": 29, "1 eV": 28, "1.25 eV": 26, "1.5 eV": 23, "2 eV": 16, "3 eV": 11, "5 eV": 4.9}, "plasmonic_quality_−ε1/ε2_at_633_nm": 0.47, "colour_CIELAB": {"L*": 81, "a*": 1, "b*": 5, "C*": 5}, "sunlight_absorbed_by_an_opaque_piece_percent": 35, "daylight_through_a_10_nm_film_percent": 28, "width_of_hyperbolic_range_eV": 0.0, "absorption_of_a_small_sphere_in_water_um2_per_um3": {"400 to 700 nm": 20, "700 to 1350 nm": 5.0}, "mean_interband_ε2_from_800_to_2500_nm": 27}, "ground_state": {"method": "r²SCAN", "program": "dft", "energy_above_hull_meV_per_atom": 13, "magnetic_order": "none"}, "notes_on_the_results": {"notes": ["The free electrons' plasma energy is 5.93 eV (6.0 across c and 5.9 along c). The mean ε₁ first rises through zero at 6.14 eV, but with an ε₂ of 3.8 that is too damped to count as a plasmon. With such a loss a zero counts only if its width is under a fifth of its energy, and this one's width is more than that energy. The lowest zero that is sharp, or has little loss, is the plasmon at 23.08 eV.", "The mean ε₂ of the transitions between bands is already over 1 at 0.3 eV, the lowest energy that is looked at, so no onset is given. A clear window, in which it stays under 1 just above the plasmon, is looked for only where the plasmon lies under 5 eV.", "The absorption of a small sphere of it in water has no strong, clear peak between 0.5 and 5 eV, but rises to 91 μm² per μm³ by 5 eV. The sphere's plasmon needs ε₁ near −3.5 and a small ε₂.", "From 6.54 eV to 6.73 eV, ε₁ is negative for one polarisation and positive for another. But to count as hyperbolic it has to be larger in size than ε₂ in both, and no such range is 0.05 eV wide. Within that stretch it comes nearest at 6.64 eV, where ε is 0.14 + 3.6i across c and −0.05 + 3.7i along c."]}, "run_times": {"this_property": ["r²SCAN single point with independent-particle optics (9 atoms, 375 k-points, 151 bands, k·p interpolation between the k-points): 1.8 min on 4 vCPUs (AMD EPYC)."]}}